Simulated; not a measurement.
{"formula": "AlAs", "space_group": "P6_3mc", "property": "Seebeck coefficient against doping and temperature", "of": {"carriers": "electrons"}, "method": {"name": "Boltzmann equation at a constant relaxation time, on HSE06's bands with spin–orbit coupling, as our own script fitted them to its levels and r²SCAN's", "program": "The DFT code and BoltzTraP2 26.3.1", "known_error": "In our only tests with gaps over 1 eV in r²SCAN, on three oxides and TiCoSb, whose gaps reach 2.2 eV, it fell short of all 14 measured coefficients, typically by a third."}, "notes": ["BoltzTraP2 interpolated the bands from 332 k-points that symmetry leaves distinct, and misses further points near the edges by about 1 meV.", "Each mass is that of one parabolic band with as many electrons and the same conductivity or Seebeck coefficient.", "The values without an axis are for grains of all orientations side by side.", "While one sign of carrier conducts, the coefficient depends on how the relaxation time changes with energy, and not on its length. The second set of values has scattering in proportion to the density of states, which in doped crystals missed measurements by more, nearly always falling short, and sometimes had the wrong sign.", "The highest power factor is sought among the dopings of 10¹⁷ to 10²¹ per cm³ that give the coefficient the carriers' own sign, and leave the Fermi level within 0.5 eV of the gap.", "Doping only moves the Fermi level in the static crystal's bands, which is crude at 10²¹ per cm³. Phonon drag and polarons are left out, and whether the crystal can be so doped or so heated isn't calculated.", "The remaining notes are on the crystal's structure and ground state.", "The gap in r²SCAN is typically 20 to 30% too narrow, by our tests."], "structure": {"cell": {"a": 4.007, "c": 6.586}, "sites": [["Al", "2b", "1/3", "2/3", 0], ["As", "2b", "1/3", "2/3", 0.3744]], "relaxed_in": "r²SCAN", "starting_structure": "a calculated one from the Alexandria database"}, "values": {"net_doping_per_cm3": [1e+18, 1e+19, 1e+20, 1e+21], "seebeck_coefficient_microvolt_per_K": {"300 K": [-584, -387, -199, -59], "600 K": [-674, -476, -281, -108], "900 K": [-724, -526, -329, -145]}, "seebeck_coefficient_with_scattering_by_density_of_states_microvolt_per_K": {"300 K": [-526, -330, -152, -44], "600 K": [-626, -428, -236, -83], "900 K": [-681, -483, -288, -115]}, "seebeck_coefficient_by_axis_microvolt_per_K": {"a": {"300 K": [-596, -399, -208, -66], "600 K": [-686, -488, -292, -115], "900 K": [-734, -536, -339, -152]}, "c": {"300 K": [-564, -367, -182, -40], "600 K": [-650, -452, -257, -85], "900 K": [-698, -500, -303, -124]}}, "conductivity_over_relaxation_time_1e18_per_ohm_m_s": {"300 K": [0.092, 0.92, 9.0, 83], "600 K": [0.087, 0.87, 8.6, 81], "900 K": [0.083, 0.83, 8.3, 79]}, "conductivity_over_relaxation_time_by_axis_1e18_per_ohm_m_s": {"a": {"300 K": [0.085, 0.85, 8.7, 91], "600 K": [0.089, 0.89, 8.9, 91], "900 K": [0.089, 0.89, 8.9, 90]}, "c": {"300 K": [0.11, 1.0, 9.7, 67], "600 K": [0.084, 0.84, 8.1, 62], "900 K": [0.071, 0.71, 7.0, 57]}}, "fermi_level_above_the_conduction_band_bottom_eV": {"300 K": [-0.11, -0.05, 0.02, 0.17], "600 K": [-0.28, -0.16, -0.03, 0.16], "900 K": [-0.46, -0.28, -0.1, 0.14]}, "conductivity_mass_in_electron_masses": {"300 K": [0.31, 0.31, 0.31, 0.34], "600 K": [0.32, 0.32, 0.33, 0.35], "900 K": [0.34, 0.34, 0.34, 0.36]}, "seebeck_mass_in_electron_masses": {"300 K": [2.0, 2.0, 2.0, 2.0], "600 K": [2.0, 2.0, 2.0, 2.0], "900 K": [2.0, 2.0, 2.0, 1.9]}, "highest_power_factor_over_relaxation_time_1e10_W_per_m_K2_s": {"300 K": 40, "600 K": 100, "900 K": 170}, "doping_at_that_power_factor_per_cm3": {"300 K": 3e+20, "600 K": 5e+20, "900 K": 9e+20}, "seebeck_coefficient_at_that_power_factor_microvolt_per_K": {"300 K": -129, "600 K": -149, "900 K": -150}, "gap_of_these_bands_eV": 2.29}, "ground_state": {"method": "r²SCAN", "program": "dft", "energy_above_hull_meV_per_atom": 6, "magnetic_order": "none"}, "notes_on_the_results": {"notes": ["The bands are r²SCAN's, corrected by a fit to HSE06's own levels at 58 k-points. Near the edges the fit misses a point that is left out of it by about 1 meV, on average.", "The bands have a gap of 2.29 eV, against a gap of 2.03 eV in r²SCAN with spin–orbit coupling.", "Within 0.3 eV of their bottom, the conduction bands have minima at a point near k = (0.5, 0, 0.37) (6 valleys), at M (3 valleys, 0.01 eV higher), at Γ (one valley, 0.14 eV higher), at L (3 valleys, in one spin–orbit branch, 0.24 eV higher) and further off at other points. Here k is in the reciprocal axes of the conventional cell. Valleys with a barrier of under 15 meV between them count as one. Where the coupling parts the spins, a valley that is named for a point may lie beside it.", "The remaining notes are on the crystal's structure and ground state.", "The crystal lies 6 meV per atom above another structure of this formula, a measured one (COD 1540257) in space group F-43m."]}, "run_times": {"this_property": ["r²SCAN+SOC single point with band energies, 2 runs (4 atoms, 144 k-points): 8 s (bands at 10 k-points) and 12 s (bands at 48 k-points) on 4 vCPUs (AMD EPYC).", "r²SCAN+SOC single point with band energies, 2 runs (4 atoms, 144 k-points): 9 s (bands at 189 k-points) and 10 s (bands at 131 k-points) on 16 vCPUs (AMD EPYC).", "Gaussian-process model of a hybrid's correction to the bands, 3 runs: 1 to 2 s each on 4 vCPUs (Intel Xeon), summing to 5 s.", "HSE06+SOC single point with band energies, 2 runs (4 atoms, 75 k-points, light settings): 70 s (bands at 20 k-points) and 79 s (bands at 28 k-points) on 16 vCPUs (AMD EPYC).", "BoltzTraP2, band interpolation and Boltzmann transport (4 atoms, 12 bands, 332 irreducible k-points): 8 s on 4 vCPUs (Intel Xeon).", "BoltzTraP2, band interpolation and search for valleys (4 atoms, 12 bands, 332 irreducible k-points): 5 s on 4 vCPUs (Intel Xeon).", "Together these used 47 vCPU-minutes."]}}